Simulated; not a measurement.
{"formula": "Sc5MoN6", "space_group": "C2/m", "property": "Bader charges", "method": {"name": "r²SCAN, with Bader's analysis of the density", "program": "our DFT code", "known_error": "In our tests on over 100 crystals, our DFT code's and VASP's mean charges of an element differed by 0.01 e in the median, and by about 0.3 e at most, in perchlorates, where our DFT code's match a calculation with all the electrons."}, "notes": ["A Bader charge is not an oxidation state: in a salt it's usually smaller, and in an alloy it also counts how the atoms share the space.", "Our own script averages the atoms' charges, and gives any maximum of the density on a bond between two like atoms of a non-metal or metalloid to those atoms.", "Electrons between the atoms, as in an electride, count as an atom's unless the density has a maximum there.", "The remaining notes are on the crystal's structure and ground state.", "r²SCAN can give a metal moments that are too large, or that the real one lacks, and can choose the wrong order."], "structure": {"cell": {"a": 5.456, "b": 9.459, "c": 5.466, "beta": 109.53}, "sites": [["Sc", "2a", 0, 0, 0], ["Sc", "4g", 0, 0.3332, 0], ["Sc", "4h", 0, 0.1668, 0.5], ["Mo", "2d", 0, 0.5, 0.5], ["N", "4i", 0.2523, 0, 0.7502], ["N", "8j", 0.2478, 0.3344, 0.7474]], "relaxed_in": "r²SCAN", "starting_structure": "a calculated one from the Alexandria database"}, "values": {"mean_charges_e": {"Sc": 1.85, "Mo": 1.67, "N": -1.82}, "mean_basin_volumes_Å3": {"Sc": 8.5, "Mo": 12.1, "N": 13.0}}, "ground_state": {"method": "r²SCAN", "program": "our DFT code", "energy_above_hull_meV_per_atom": 9, "magnetic_order": "antiferromagnetic"}, "run_times": {"this_property": ["Our DFT code, r²SCAN single point with Bader charges (24 atoms, 384 k-points, spin-polarised): 2.9 min on 16 vCPUs (AMD EPYC)."]}}